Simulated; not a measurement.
{"formula": "Ti3NbV8", "space_group": "R3m", "property": "a calculation that gave no result", "of": {"calculation": "magnetocrystalline anisotropy", "settings": {"functional": "r2SCAN", "self-consistent": false}}, "method": {"name": "magnetocrystalline anisotropy, for the crystal as relaxed in r²SCAN", "program": "dft"}, "notes": ["The remaining notes are on the crystal's structure and ground state.", "r²SCAN can give a metal moments that are too large, or that the real one lacks, and can choose the wrong order."], "structure": {"cell": {"a": 4.981, "c": 25.063}, "sites": [["Ti", "3a", 0, 0, 0], ["Ti", "3a", 0, 0, 0.1255], ["Ti", "3a", 0, 0, 0.5009], ["Nb", "3a", 0, 0, 0.6256], ["V", "3a", 0, 0, 0.3138], ["V", "3a", 0, 0, 0.813], ["V", "9b", 0.1677, 0.8323, 0.396], ["V", "9b", 0.1654, 0.8346, 0.8973]], "relaxed_in": "r²SCAN", "starting_structure": "a calculated one from the Alexandria database"}, "ground_state": {"method": "r²SCAN", "program": "dft", "energy_above_hull_meV_per_atom": 90, "magnetic_order": "ferrimagnetic"}, "notes_on_the_results": {"notes": ["The anisotropy is not settled, since the spins' response to spin–orbit coupling comes out unstable. An unstable response may be the method's fault, or the calculated collinear order may be no minimum."]}, "run_times": {"this_calculation": ["r²SCAN single point with force-theorem magnetic anisotropy, stopped by an error, 3 runs (12 atoms, 256 k-points, spin-polarised): 38 s to 2.4 min each on 16 vCPUs, summing to 4.5 min."]}}